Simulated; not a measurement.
{"formula": "Ag2SO4", "space_group": "Fddd", "property": "point defect", "of": {"defect": "Ni on Ag's site"}, "method": {"name": "r²SCAN supercell at one k-point, searched from several starting structures in PBEsol, corrected for its size, and set against HSE06's band edges", "program": "VASP 6.6.1, with our DFT code for the band edges and the permittivity, and pydefect 0.10.1 for the correction", "known_error": "Twenty-nine levels of Ti to Cu, nearly all in tetrahedral semiconductors, were 0.2 eV from measured ones on average, but both in gaps of over 3.5 eV were 0.8 too high; formation energies were 0.5 eV off for Schottky and Frenkel pairs, nearly all in halides, and a like calculation of neutral oxygen vacancies was 0.8 eV off."}, "notes": ["Charges from +3 to −1 were calculated, in a supercell of 56 atoms whose images lie 10.0 Å apart. There, at one mean-value k-point, away from Γ, VASP relaxed 29 defect structures with PBEsol, and then, with r²SCAN, the best at each charge that the defect held. A relaxation stops, often at its first step in the second functional, once it is predicted to gain under 4 meV more in the first or 8 meV in the second, and that gain is counted. One that runs out of steps may have up to 50 meV left. The size correction (after Kumagai and Oba) uses a static permittivity of 6.1 to 15.6 by axis.", "Only the nearest neighbours are listed, so longer bonds may be left out.", "The remaining notes are on the crystal's structure and ground state.", "r²SCAN puts Cu's and Ag's filled d levels too high, so such a compound's gap is typically 0.8 to 1.5 eV too narrow, and can close."], "caution": "Some of these results are doubtful; see the notes after them.", "structure": {"origin_choice": 2, "cell": {"a": 5.573, "b": 10.963, "c": 12.541}, "sites": [["Ag", "16f", 0.125, 0.4263, 0.125], ["S", "8a", 0.125, 0.125, 0.125], ["O", "32h", 0.0267, 0.2955, 0.4436]], "relaxed_in": "r²SCAN", "starting_structure": "a measured one from the Crystallography Open Database"}, "values": {"stable_charges": null, "transition_levels": null, "formation_energy_with_fermi_level_at_valence_band_top_eV": null, "formation_energy_with_fermi_level_in_mid_gap_eV": null}, "ground_state": {"method": "r²SCAN", "program": "our DFT code", "energy_above_hull_meV_per_atom": 0, "magnetic_order": "none"}, "notes_on_the_results": {"notes": ["The band edges are HSE06's, by our DFT code, 3.0 eV apart. Aligned by the mean electrostatic potential, HSE06's valence-band top lies 0.88 eV below r²SCAN's, and its conduction-band bottom 0.49 eV above r²SCAN's, whose gap is 1.64 eV with the supercell's settings. Unless it is said below, a deep level stays put while those edges move, so its depth changes by that edge's shift.", "The defect's levels aren't settled, since at a charge of +2 and −1 the whole cell rearranged. Started from the same rearrangement, the perfect supercell gains nothing that matters in PBEsol, so the rearrangement is the defect's own, and reaches too far for this cell.", "The study goes on without counting those runs of the defect, so none of the numbers below is settled. That leaves no calculated state at a charge of +2, though one there may be stable. It may lie far lower, so any formation energy below may be far too high, and any charge beyond those that were calculated is a guess. As the Fermi level rises through the gap, the defect's charge goes from +1 to 0. (+1/0) lies 2.20 eV above the valence-band top and 0.81 eV below the conduction-band bottom.", "At a charge of +1, with two unpaired electrons and 87% of the atoms' spin on one Ni, it has 6 O at 2.07 to 2.21 Å, where Ag had 6 O at 2.36 to 2.71 Å. At a charge of 0, with one unpaired electron and 86% of the atoms' spin on one Ni, it has 4 O at 2.05 to 2.15 Å, where Ag had 6 O at 2.36 to 2.71 Å (of which 2 O are now 2.96 to 3.02 Å away), and lies 0.4 Å off the site.", "Formation energy, not settled: 1.63 eV with the Fermi level in mid-gap (0.13 eV at the valence-band top and 2.33 eV at the conduction-band bottom), under the conditions of growth that favour the defect most, with chemical potentials, counted from the elements at 0 K, of −2.16 eV for Ni and −0.30 eV for Ag, in equilibrium with solid Ag₃SO₄ from our own calculations and solid NiSO₄ from the Materials Project.", "At a charge of 0 the defect can capture a hole from the valence-band top, which frees 2.20 eV. Its luminescence isn't settled, since its levels aren't, so these numbers are only for information. The atoms then move, by 12.1 amu^½ Å in mass-weighted distance, and give 0.98 eV to phonons, so the emission peaks at 1.22 eV. Of that relaxation, 0.43 eV is the correction for the cell's size, mostly for the ions' polarisation beyond it. The motion and its forces are only those within the cell. By the forces that set off that motion, the phonons' mean energy is 45 meV, and so the Huang–Rhys factor is 22. That makes the band 0.49 eV wide at half its height in the cold, and 0.59 eV at 300 K. The two states' parabolas cross 0.38 eV up, which is the classical barrier to capture without light. Any error in HSE06's gap passes into these energies.", "At a charge of +2, 0 and −1 at least one starting structure didn't settle, or rearranged the whole cell, and is left out. Where Ni has a partly filled d or f shell, its levels are less sure, since r²SCAN misplaces such a shell. At a charge of −1 a state with two unpaired electrons lay lowest in PBEsol, but had some of its charge in a band. So the one that was kept, with no unpaired electrons, may be an excited state, and that charge more stable than it seems.", "These further numbers aren't settled. Another state at a charge of −1 isn't counted, since the whole cell rearranged. If it is counted, then by r²SCAN's own states, at +1, 0 and −1, the uncounted state at a charge of −1 misses being stable by 0.19 eV.", "The remaining notes are on the crystal's structure and ground state.", "Its cell's b ends 7% longer than in the measured structure from which it began, which is beyond the usual error."]}, "run_times": {"this_property": ["Our DFT code, r²SCAN single point (14 atoms, 4×4×4 k-mesh): 10 s on 4 vCPUs (AMD EPYC).", "Our DFT code, HSE06 single point with band energies (14 atoms, 4×4×4 k-mesh, bands at 1 k-point): 40 s on 16 vCPUs (AMD EPYC).", "Our DFT code, r²SCAN single point with band energies (14 atoms, 162 k-points, bands at 4 k-points): 15 s on 4 vCPUs (AMD EPYC).", "Our DFT code, r²SCAN DFPT Γ-point phonons, permittivity and Born charges with their ground state (14 atoms, 96 k-points, further k-points of its own for the field's response): 38 s on 16 vCPUs (AMD EPYC).", "pydefect, finite-size charge corrections, 28 runs: 2 to 4 s each on 4 vCPUs, summing to 65 s.", "Its runs, timed or not, include those on the perfect crystal, and any on an element, but not those behind its hull of competing phases."]}}